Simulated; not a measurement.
{"formula": "Ba3(BO3)P", "space_group": "P6_3/mmc", "property": "point defect", "of": {"defect": "Ba vacancy", "site": ["Ba", "4f", "1/3", "2/3", 0.5989]}, "method": {"name": "r²SCAN supercell at one k-point, searched from several starting structures in PBEsol, corrected for its size, and set against HSE06's band edges", "program": "VASP 6.6.1, with our DFT code for the band edges and the permittivity, and pydefect 0.10.1 for the correction", "known_error": "This sort of defect wasn't checked systematically, but donors' levels deeper than 0.1 eV were 0.4 eV from measured ones on average, and anion vacancies' 0.6 eV, and localised holes were up to 0.8 eV too deep; formation energies were 0.5 eV off for Schottky and Frenkel pairs, nearly all in halides, and a like calculation of neutral oxygen vacancies was 0.8 eV off."}, "notes": ["The remaining notes are on the crystal's structure and ground state.", "The gap in r²SCAN is typically 20 to 30% too narrow, by our tests."], "caution": "Some of these results are doubtful; see the notes after them.", "structure": {"cell": {"a": 5.515, "c": 13.615}, "sites": [["Ba", "2b", 0, 0, 0.25], ["Ba", "4f", "1/3", "2/3", 0.5989], ["B", "2c", "1/3", "2/3", 0.25], ["P", "2a", 0, 0, 0], ["O", "6h", 0.4785, 0.957, 0.25]], "relaxed_in": "r²SCAN", "starting_structure": "a measured one from the Crystallography Open Database"}, "values": {"host_band_gap_eV": 2.27, "stable_charges": [0, -1, -2], "further_charges_may_be_stable": true, "transition_levels": [{"charges": "0/-1", "above_valence_band_eV": null, "below_conduction_band_eV": null}, {"charges": "-1/-2", "above_valence_band_eV": 0.55, "below_conduction_band_eV": 1.72, "kind": "hole localised at the defect"}], "formation_energy_with_fermi_level_at_valence_band_top_eV": {"0": null, "-1": 2.56, "-2": 3.1}, "formation_energy_with_fermi_level_in_mid_gap_eV": 0.83, "growth_for_these_energies": {"favours_the_defect": "most", "chemical_potentials_from_elements_at_0_K_eV": {"Ba": -1.76}, "in_equilibrium_with": ["solid Ba₃(BO₃)₂ from our own calculations", "solid Ba₃P₄ from the Materials Project"]}, "opposite_growth": {"chemical_potentials_from_elements_at_0_K_eV": {"Ba": -0.17}, "in_equilibrium_with": ["solid BaB₆ from the Materials Project", "solid BaO from the Materials Project", "solid Ba₄P₂O from the Materials Project"], "adds_to_formation_energy_eV": 1.6}, "unpaired_electrons": {"-1": 1, "-2": 0}}, "ground_state": {"method": "r²SCAN", "program": "our DFT code", "energy_above_hull_meV_per_atom": 0, "magnetic_order": "none"}, "notes_on_the_results": {"notes": ["Charges from +4 to −2 were calculated, in a supercell of 48 atoms whose images lie 9.6 Å apart. There, at one mean-value k-point, away from Γ, VASP relaxed 27 defect structures with PBEsol, and then, with r²SCAN, the best at each charge that the defect held. A relaxation stops, often at its first step in the second functional, once it is predicted to gain under 4 meV more in the first or 8 meV in the second, and that gain is counted. One that runs out of steps may have up to 50 meV left. The size correction (after Kumagai and Oba) uses a static permittivity of 14.5 to 15.4 by axis. Of two sites it is on the one that is lowest at a charge of −2, by 0.69 eV in PBEsol. Its other charges were started only there, and on another site its levels may differ.", "Aligned by the mean electrostatic potential, HSE06's valence-band top lies 0.34 eV below r²SCAN's, and its conduction-band bottom 0.21 eV above r²SCAN's, whose gap is 1.73 eV with the supercell's settings. Unless it is said below, a deep level stays put while those edges move, so its depth changes by that edge's shift.", "The level (0/−1) isn't given: a further hole may well be held like the one before it, but this method can't show how deeply. At the level (−1/−2) the hole is localised on a single P (one with 7 Ba neighbours). Its energy is taken from the orbital that it empties, in the distorted cell with that orbital filled, since r²SCAN would spread it out, and moves with the valence-band top from r²SCAN to HSE06. In our tests holes that spread this far over their neighbours came out 0.2 to 0.3 eV too deep in a cell of the usual size. It isn't known whether the defect can turn positive.", "At a charge of −2, its 3 nearest O (at first 2.73 Å away) move about 0.35 Å outwards. At a charge of −1 the defect has the localised hole. 46% of its orbital is on one P, with 22% in all on two more P and 6% on one Ba, up to 5.4 Å away. The first P's 7 bonds to Ba, of 3.29 to 3.41 Å, lengthen by between 0.02 and 0.09 Å.", "The following capture's numbers are only for information, and aren't settled, since the carrier is loosely trapped, and in GaN such a one's emission came out 0.8 eV too low. At a charge of −1 the defect can capture an electron from the conduction-band bottom, which frees 1.72 eV. The atoms then move, by 2.5 amu^½ Å in mass-weighted distance, and give 0.31 eV to phonons, so the emission peaks at 1.42 eV. Of that relaxation, 0.16 eV is the correction for the cell's size, mostly for the ions' polarisation beyond it. The motion and its forces are only those within the cell. By the forces that set off that motion, the phonons' mean energy is 39 meV, and so the Huang–Rhys factor is 7.8. That makes the band 0.26 eV wide at half its height in the cold, and 0.32 eV at 300 K. The two states' parabolas cross 1.6 eV up, which is the classical barrier to capture without light. Any error in HSE06's gap passes into these energies.", "At a charge of +4 at least one starting structure didn't settle, or rearranged the whole cell, and is left out. At a charge of 0 or above, the vacancy's holes can bond the anions around it in many ways. So further starting structures brought those anions together, or moved one towards the empty site. The most promising new structures, if any, were also relaxed in r²SCAN, and count where it finds them clearly lower. A still lower one isn't ruled out.", "These further numbers aren't settled. A state at a charge of +3 isn't counted, since this method can't put a further, loosely held hole on the same footing as the trapped first one. If it is counted, then by r²SCAN's own states, at +4, +3, +2, +1, 0 and −2, without the trapped one, (+3/−2) lies 0.07 eV above the valence-band top.", "These numbers aren't settled, and are only for information. With the Fermi level at the valence-band top, the formation energy came out at 2.51 eV or less at a charge of 0. A bound isn't a run's energy, but that of the next charge with a weakly bound carrier added.", "With the Fermi level at the valence-band top, the formation energy is 3.50 eV at a charge of +1. By these runs that charge is never stable, and in a larger cell the defect may not keep it.", "O₂ is taken as no richer than at 1000 K and 1 bar, and all else is at 0 K. With the Fermi level less than 0.72 eV below the conduction-band bottom its energy is below zero, so it would form until it had pushed the Fermi level back."]}, "run_times": {"this_property": ["Our DFT code, r²SCAN single point (16 atoms, 32 k-points): 7 s on 4 vCPUs (AMD EPYC).", "Our DFT code, HSE06 single point with band energies (16 atoms, 32 k-points, bands at 1 k-point): 40 s on 16 vCPUs (AMD EPYC).", "Our DFT code, r²SCAN single point with band energies (16 atoms, 81 k-points, bands at 4 k-points): 11 s on 4 vCPUs (AMD EPYC).", "Our DFT code, r²SCAN DFPT Γ-point phonons, permittivity and Born charges with their ground state (16 atoms, 50 k-points, further k-points of its own for the field's response): 51 s on 16 vCPUs (AMD EPYC).", "pydefect, finite-size charge corrections, 37 runs: 2 to 8 s each on 4 vCPUs, summing to 1.7 min.", "Its runs, timed or not, include those on the perfect crystal, and any on an element, but not those behind its hull of competing phases."]}}